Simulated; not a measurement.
{"formula": "BaZrAs2", "space_group": "R-3m", "property": "electric field gradients and quadrupole couplings", "method": {"name": "r²SCAN+rVV10", "program": "dft", "known_error": "In our tests on 74 crystals, 83 quadrupole couplings of various elements lay typically 10% from the measured ones, and within 25% four times in five, though small ones can be far off."}, "notes": ["The gradients are for atoms at rest. Vzz is the tensor's principal value of largest size. A coupling is the size of eQVzz/h, for the isotope's tabulated quadrupole moment Q (Stone, IAEA, INDC(NDS)-0833, 2021)."], "caution": "Some of these results are doubtful; see the notes after them.", "values": {"sites": {"Ba": {"Vzz_1e21_V_per_m2": -7.74, "asymmetry": 0.0, "isotope": "137Ba", "quadrupole_coupling_size_MHz": 44.2, "highest_NQR_line_MHz": 22.1}, "Zr": {"Vzz_1e21_V_per_m2": -1.54, "asymmetry": 0.0, "isotope": "91Zr", "quadrupole_coupling_size_MHz": 6.55, "highest_NQR_line_MHz": 1.97}, "As": {"Vzz_1e21_V_per_m2": -1.2, "asymmetry": 0.0, "Vzz_axis": "along c", "isotope": "75As", "quadrupole_coupling_size_MHz": 9.06, "highest_NQR_line_MHz": 4.53}}}, "structure": {"cell": {"a": 4.084, "c": 22.149}, "sites": [["Ba", "3a", 0, 0, 0], ["Zr", "3b", 0, 0, 0.5], ["As", "6c", 0, 0, 0.2334]], "relaxed_in": "r²SCAN+rVV10", "starting_structure": "a calculated one from the Alexandria database"}, "ground_state": {"method": "r²SCAN+rVV10", "program": "dft", "energy_above_hull_meV_per_atom": 0, "magnetic_order": "none"}, "notes_on_the_results": {"notes": ["By Löwdin's projections, As's p orbital along the axis of Vzz holds 1.31 electrons, and the two across it 1.31 each on average. These counts move charge from anions to cations, so they compare only between sites with like neighbours, and to about 0.03 electron. In our tests an imbalance of under 0.2 electron followed the gradient poorly.", "At Ba and Zr, a coarser mesh of k-points may change the gradient by up to a quarter, or by 0.04 × 10²¹ V/m² where it is small."]}, "run_times": {"this_property": ["r²SCAN+rVV10 single point with electric field gradients, 2 runs (4 atoms): 13 s (4,000 k-points) and 21 s (10,800 k-points) on 16 vCPUs (AMD EPYC).", "r²SCAN+rVV10 single point (4 atoms, 2,048 k-points): 26 s on 4 vCPUs (AMD EPYC).", "Together these used 11 vCPU-minutes."]}}